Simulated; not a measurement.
{"property": "core-level binding energies and their shifts (XPS)", "surface": "bare Mo(110)", "species": "ZnMe2 (dimethylzinc), adsorbed whole. Its Zn is bonded to 4 Mo of the surface; 1 of its C is bonded to 1 Mo of the surface.", "structure_from": "r²SCAN+rVV10 in our DFT code relaxed it, after a search with a learned potential. It's the lowest structure found in which the adsorbate stays whole, but the search also met a lower product of a reaction. In that functional it lies at -1.65 eV from the clean slab and the free adsorbate.", "series": ["Core levels after adsorption of ZnMe2 on the close-packed faces of bare metals, changing the metal", "Core levels after adsorption of ZnMe2 on the metals, nitrides and oxides that meet in selective deposition, changing the surface"], "slab": "The slab was cut from the bulk crystal, with 4 atomic layers. The lowest 2 are held at the bulk's places. Here its cell has 64 Mo, Zn, 2 C and 6 H in all, on 1.12 nm², which makes 0.89 of the added species per nm².", "definition": "A binding energy is the energy that takes one electron out of that atom's core shell, with the other electrons relaxed and the nuclei held, as in the main line of an X-ray photoelectron spectrum (XPS). It counts from the Fermi level. For a shift from a gas, the clean face's work function is added. A shift is this line less the other, so that a positive one is a higher binding energy. Its initial-state part is the change in the depth of the shell's Kohn–Sham level without a hole, and its final-state part is the rest, which is negative where the hole is better screened. Satellites, multiplets and vibrations are left out.", "method": "Plane-wave PAW DFT in VASP 6.6.1, in r²SCAN, RPBE and PBEsol, all on that one structure, with a cutoff of 450 eV, real-space projectors, Gaussian smearing of 0.15 eV, a Γ-centred 3×3 mesh, and the Coulomb kernel cut off across the vacuum. The PAW files are Mo_sv, Zn, C and H. Each energy is the difference of two self-consistent total energies, with and without the hole (ΔSCF). The hole is spherical and has no spin, and the rest of the core is frozen. The runs have no spin. The electron goes to the Fermi level. Our own classical correction, for a charge and its mirror image with the calculated dipole, takes out the repulsion of the hole's periodic images. Charges are Bader's, from critic2, and count the hole's own. They're only a rough guide to a shift, since a hole makes its atom's basin swell, and the border between two atoms of one element moves easily. So a species' gain of Bader electrons overstates what the hole draws from the slab, most of all where its atom is bonded to the surface. A bond here is a distance within about 0.4 Å of the sum of two covalent radii.", "scale": "The calculation gives only differences, so each functional is made to match one measured line of each element, which no shift depends on: Zn 2p3/2 at 1021.8 eV from the Fermi level in zinc (as given by the X-Ray Data Booklet); C 1s at 290.84 eV in CH4 gas (as given by Wang and Chong, 2025); Mo 3d5/2 at 227.9 eV from the Fermi level in molybdenum (as given by the X-Ray Data Booklet).", "known_errors": "Our lab check was on faces of metals, clean and with atoms or small molecules. r²SCAN missed 19 measured shifts of the substrate's own top atoms by 0.07 eV on average, or 20% of their mean size (RPBE by 0.06 eV and PBEsol by 0.06 eV), and by 0.1 at most, and had the right sign in 15 of the 15 of 0.2 eV or more. It missed 34 binding energies by 0.20 eV on average, or 0.05% (RPBE by 0.26 eV and PBEsol by 0.27 eV), and by 0.7 at most. In a change of those from one species or surface to another it missed by 0.29 eV, or 23% of the changes' mean size. That met our own marks. It had no case like this one, with such a species on this sort of substrate, so these values' errors may be larger. The scale of Zn is set in a metallic crystal, and carries over to other materials less well. On such scales r²SCAN's binding energies of gases were off from measurements by -0.1 to +0.1 eV for Sn, -1.2 to -0.3 eV for Ti, -1.1 to -0.3 eV for Cr, +0.3 to +0.4 eV for Fe and +0.2 to +0.9 eV for Co (at most 0.3%), and no other element was tested. A distance between such a line and another element's has that error too, and shifts between like compounds should be surer. On the molecules by which we chose the PAW files, r²SCAN's shifts differed on average from those of all-electron PySCF, whose whole core relaxes, by 0.14 eV for Zn (6%; 3 molecules; 0.29 eV in the final-state part alone), 0.05 eV for C (1%; 10 molecules; 0.03 eV in the final-state part alone) and 0.17 eV for Mo (3%; 4 molecules; 0.04 eV in the final-state part alone). In tests on Al, Cu or Ru, a line moved by 0.02 eV on average and 0.07 at most with the holes twice as far apart, at the same coverage (6 holes, in PBEsol); by 0.01 eV on average and 0.02 at most with a finer k-mesh (6 holes, in PBEsol); by 0.04 eV on average and 0.14 at most with a cutoff of 600 eV and exact projectors (6 holes, in r²SCAN). At the top of a tall species the holes' distance moved one by 0.11 eV. No thicker slab of a metal was tested. No shift of a surface species from a free molecule was checked against measurements, and such a one also has the error of the face's vacuum level. The lines are for this coverage, and include the field of the species in the other cells. In three PBEsol tests outside metals, a quarter of the coverage moved a line by 0.14 to 0.37 eV, or 14 to 27% of the species' change to the vacuum level. A line also depends on its structure: bonds 0.02 Å shorter moved one molecule's Hf 4f by 0.22 eV.", "substrate": {"about": "Its own lines are of a hole in a supercell of 64 atoms of the bulk crystal, at the slab's calculated lattice. The scales' crystals have lattices of their own, so even a pure metal's line can differ a little from the one that sets its scale.", "binding_energy_eV": {"Mo 3d5/2": {"r²SCAN": 227.9, "RPBE": 227.9, "PBEsol": 227.9}}, "clean_face's_work_function_eV": {"r²SCAN": 4.63, "RPBE": 4.45, "PBEsol": 4.74}, "work_function_with_the_species_in_r²SCAN_eV": 4.25}, "lines": [{"line": "Zn 2p3/2", "atom": "Zn1", "which_is": "Zn in ZnMe2, bonded to 2 C, and to 4 Mo of the surface", "atoms_like_it_with_itself": 1, "bond_lengths_ang": {"C": [1.98, 1.99], "surface Mo": [2.59, 2.59, 3.09, 3.09]}, "height_over_the_clean_face's_outermost_heavy_atom_ang": 2.1, "binding_energy_eV": {"r²SCAN": 1021.21, "RPBE": 1021.24, "PBEsol": 1021.24}, "shifts": [{"from": "free ZnMe2's Zn bonded to 2 C", "eV": {"r²SCAN": -2.84, "RPBE": -2.87, "PBEsol": -2.67}, "initial-state_part_in_r²SCAN_eV": 0.79, "final-state_part_in_r²SCAN_eV": -3.63}], "in_r²SCAN": {"bader_charge_without_and_with_the_hole_e": [0.46, 0.72], "species'_gain_of_bader_electrons_with_the_hole": 0.78, "correction_for_the_hole's_images_already_included_eV": 0.0}}, {"line": "C 1s", "atom": "C2", "which_is": "C in ZnMe2, bonded to 3 H and Zn, and to Mo of the surface", "atoms_like_it_with_itself": 1, "bond_lengths_ang": {"H": [1.09, 1.09, 1.1], "Zn": [1.99], "surface Mo": [2.69]}, "height_over_the_clean_face's_outermost_heavy_atom_ang": 2.8, "binding_energy_eV": {"r²SCAN": 283.25, "RPBE": 283.34, "PBEsol": 283.37}, "shifts": [{"from": "free ZnMe2's C bonded to 3 H and Zn", "eV": {"r²SCAN": -1.67, "RPBE": -1.76, "PBEsol": -1.58}, "initial-state_part_in_r²SCAN_eV": 1.21, "final-state_part_in_r²SCAN_eV": -2.88}], "in_r²SCAN": {"bader_charge_without_and_with_the_hole_e": [-0.39, -1.21], "species'_gain_of_bader_electrons_with_the_hole": 0.56, "correction_for_the_hole's_images_already_included_eV": -0.03}}, {"line": "C 1s", "atom": "C3", "which_is": "C in ZnMe2, bonded to 3 H and Zn", "atoms_like_it_with_itself": 1, "bond_lengths_ang": {"H": [1.09, 1.09, 1.1], "Zn": [1.98]}, "height_over_the_clean_face's_outermost_heavy_atom_ang": 2.8, "binding_energy_eV": {"r²SCAN": 283.25, "RPBE": 283.34, "PBEsol": 283.37}, "shifts": [{"from": "free ZnMe2's C bonded to 3 H and Zn", "eV": {"r²SCAN": -1.68, "RPBE": -1.77, "PBEsol": -1.58}, "initial-state_part_in_r²SCAN_eV": 1.21, "final-state_part_in_r²SCAN_eV": -2.89}], "in_r²SCAN": {"bader_charge_without_and_with_the_hole_e": [-0.39, -1.21], "species'_gain_of_bader_electrons_with_the_hole": 0.56, "correction_for_the_hole's_images_already_included_eV": -0.03}}, {"line": "Mo 3d5/2", "atom": "Mo4", "which_is": "surface Mo bonded to 10 Mo, and to Zn and C of the species", "atoms_like_it_with_itself": 1, "bond_lengths_ang": {"Mo": "2.72 to 3.25", "species Zn": [2.59], "species C": [2.69]}, "height_over_the_clean_face's_outermost_heavy_atom_ang": 0.1, "binding_energy_eV": {"r²SCAN": 227.76, "RPBE": 227.74, "PBEsol": 227.75}, "shifts": [{"from": "the substrate's own line", "eV": {"r²SCAN": -0.14, "RPBE": -0.16, "PBEsol": -0.15}, "initial-state_part_in_r²SCAN_eV": -0.01, "final-state_part_in_r²SCAN_eV": -0.13}], "in_r²SCAN": {"bader_charge_without_and_with_the_hole_e": [0.12, -0.33], "correction_for_the_hole's_images_already_included_eV": 0.0}}, {"line": "Mo 3d5/2", "atom": "Mo5", "which_is": "surface Mo bonded to 10 Mo, and to Zn of the species", "atoms_like_it_with_itself": 3, "bond_lengths_ang": {"Mo": "2.63 to 3.16", "species Zn": [3.09]}, "height_over_the_clean_face's_outermost_heavy_atom_ang": 0.0, "binding_energy_eV": {"r²SCAN": 227.67, "RPBE": 227.65, "PBEsol": 227.66}, "shifts": [{"from": "the substrate's own line", "eV": {"r²SCAN": -0.22, "RPBE": -0.24, "PBEsol": -0.23}, "initial-state_part_in_r²SCAN_eV": -0.09, "final-state_part_in_r²SCAN_eV": -0.13}], "in_r²SCAN": {"bader_charge_without_and_with_the_hole_e": [-0.02, -0.46], "range_of_the_like_atoms'_initial-state_shifts_from_this_one_eV": [0.0, 0.09], "correction_for_the_hole's_images_already_included_eV": 0.0}}], "agreement_of_the_functionals": {"shifts_whose_sign_they_agree_on": 5, "shifts_whose_sign_they_disagree_on": 0, "their_mean_span": "0.12 eV, or 9% of the shifts' mean size"}, "clean_face's_top_atoms'_binding_energies_in_r²SCAN_eV": ["Mo bonded to 10 Mo, 0.0 Å deep: 227.71", "Mo bonded to 14 Mo, 2.1 Å deep: 228.03"], "structure": {"about": "In Å, with z along the outward normal. The atoms with lines are numbered, and the rest of the species and the slab's nearest atoms follow.", "cell_ang": [[10.891, 0.0, 0.0], [-3.63, 10.268, 0.0], [0.0, 0.0, 21.0]], "atoms": ["Zn1 0.00 0.00 0.00", "C2 -1.08 -1.52 0.67", "C3 1.08 1.53 0.68", "Mo4 -0.94 -1.33 -2.01", "Mo5 -1.83 1.29 -2.14", "H -0.38 -2.09 1.29", "H -1.62 -2.28 0.06", "H -1.85 -1.05 1.29", "H 1.84 1.05 1.29", "H 1.61 2.28 0.07", "H 0.37 2.09 1.30", "Mo 0.94 1.33 -2.01", "Mo -2.71 -0.01 -4.25", "Mo -0.90 2.56 -4.25", "Mo -2.73 3.85 -2.13", "Mo -4.54 1.29 -2.13", "Mo -1.82 -2.57 -4.27", "Mo 0.00 -3.88 -2.14", "Mo -3.66 -1.29 -2.14", "Mo 1.82 -1.29 -2.14", "Mo 0.00 0.00 -4.25", "Mo 2.73 3.87 -2.15", "Mo -2.74 -3.87 -2.15", "Mo -3.63 2.56 -4.27", "Mo 0.89 -2.56 -4.25", "Mo -0.01 3.88 -2.14", "Mo -7.24 1.29 -2.14"]}, "run_times": ["the ground state of a slab in VASP, in PBEsol and then RPBE and then r²SCAN (73 atoms): 2,531 s on 16 vCPUs (Intel Xeon).", "a core hole of a slab in VASP, in PBEsol and then RPBE and then r²SCAN, 5 runs (73 atoms): 1,916 to 3,842 s each on 16 vCPUs (AMD EPYC, Intel Xeon)."]}